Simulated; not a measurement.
{"formula": "HfTe3", "space_group": "P2_1/m", "property": "vacancy", "of": {"defect": "Te vacancy", "site": ["Te", "2e", 0.0718, 0.25, 0.8291], "charge": 0}, "method": {"name": "r²SCAN+rVV10 supercell, relaxed in a fixed cell", "program": "dft", "known_error": "In 25 pure metals the vacancy's energy was 0.3 eV from the measured one on average and up to 1.1 eV off; no alloy or metallic compound was checked, and of magnetic compounds only two oxides, whose O vacancies were 0.3 and 0.9 eV too high."}, "notes": ["It is in a supercell of 48 atoms that repeats every 11.0 Å.", "Its cell was run without spin, so no moment was looked for.", "In the compound the chemical potential of Te is at most its element's, and wherever it is lower, the vacancy costs less by as much.", "An element's sites are numbered in the order in which the structure lists them.", "The values leave out spin–orbit coupling."], "values": {"formation_energy_with_its_atom_put_in_its_element_eV": 0.47, "the_same_with_no_atom_moved_eV": 1.24, "element_as": "trigonal Te (space group P3_121)", "change_of_net_moment_muB": null}, "structure": {"cell": {"a": 5.891, "b": 3.918, "c": 10.19, "beta": 98.04}, "sites": [["Hf", "2e", 0.2103, 0.25, 0.3334], ["Te", "2e", 0.0718, 0.25, 0.8291], ["Te", "2e", 0.5927, 0.25, 0.8346], ["Te", "2e", 0.7367, 0.25, 0.4487]], "relaxed_in": "r²SCAN+rVV10", "starting_structure": "a calculated one from the Materials Project"}, "ground_state": {"method": "r²SCAN+rVV10", "program": "dft", "energy_above_hull_meV_per_atom": 13, "magnetic_order": "none"}, "notes_on_the_results": {"notes": ["Of the sites that DFT relaxed, the cheapest is Te1.", "Relaxing moves the nearest atoms: 2 Te by between 1.37 Å inwards and 0.04 Å outwards; 2 Hf by 0.11 Å outwards on average.", "A learned potential (PET-OMat) gave DFT its first guesses. It also pushed the atoms around this vacancy to look for other minima, and the lowest that it reached in that way led DFT to the same energy as another starting structure. From the undistorted crystal, DFT reached the same energy. Also relaxed: Te2, at the same energy (its largest move is Te's 1.46 Å). A further site was relaxed only with that potential, which puts Te3 higher, though it can misrank them."]}, "run_times": {"this_property": ["The learned potential PET-OMat, relaxations of a supercell with a vacancy (47 atoms, 3 defect positions): 31 s on 16 vCPUs (AMD EPYC).", "r²SCAN+rVV10 relaxation in a fixed cell, 7 runs (16 k-points): from 82 s (48 atoms, 5 steps) to 2.4 min (47 atoms, 9 steps) on 16 vCPUs (AMD EPYC), summing to 15 min.", "r²SCAN+rVV10 single point, 5 runs: from 20 s (8 atoms, 720 k-points) to 4.2 min (47 atoms, 120 k-points) on 16 vCPUs (AMD EPYC), summing to 10 min.", "r²SCAN+rVV10 single point (8 atoms, 96 k-points): 26 s on 4 vCPUs (AMD EPYC).", "Together these used 6.8 vCPU-hours.", "Its runs, timed or not, include those on the perfect crystal, but not any shared ones behind its element's energy."]}}